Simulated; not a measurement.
{"formula": "La3Mg11", "space_group": "Immm", "property": "plasma frequency and Fermi velocity", "method": {"name": "r²SCAN", "program": "The DFT code and BoltzTraP2 26.3.1", "known_error": "In our tests on 28 metals, its plasma frequencies missed the measured ones by 13% in the median and were mostly too high, most of all in the magnets Fe and FeSn, at 1.7 and 2.6 times the measured."}, "notes": ["BoltzTraP2 interpolated the bands from 645 irreducible k-points. The sums over the Fermi surface are at 300 K, without spin–orbit coupling. The plasma frequency is Drude's, unscreened. All electrons are taken to have one mean free path λ, which isn't calculated. Correlations that make electrons heavier are left out.", "These are the figures of the magnetic order that is given, and can change much with that order.", "The remaining notes are on the crystal's structure and ground state.", "r²SCAN can give a metal moments that are too large, or that the real one lacks, and can choose the wrong order."], "structure": {"cell": {"a": 5.137, "b": 10.021, "c": 14.877}, "sites": [["La", "2a", 0, 0, 0], ["La", "4i", 0, 0, 0.2899], ["Mg", "2d", 0.5, 0, 0.5], ["Mg", "4h", 0, 0.1715, 0.5], ["Mg", "8l", 0, 0.2886, 0.139], ["Mg", "8l", 0, 0.3563, 0.3408]], "relaxed_in": "r²SCAN", "starting_structure": "a calculated one from the Alexandria database"}, "values": {"plasma_frequency_eV": 2.46, "rms_fermi_velocity_1e5_m_per_s": 3.22, "resistivity_times_mean_free_path_1e-16_ohm_m2": 28.9, "lowest_plasma_frequency_eV": 2.09, "highest_plasma_frequency_eV": 2.65, "resistivity_times_mean_free_path_along_best_axis_1e-16_ohm_m2": 24.9, "resistivity_times_mean_free_path_along_worst_axis_1e-16_ohm_m2": 38.0, "spin_polarisation_of_current_percent": 21}, "ground_state": {"method": "r²SCAN", "program": "dft", "energy_above_hull_meV_per_atom": 71, "magnetic_order": "ferromagnetic"}, "notes_on_the_results": {"notes": ["The plasma frequency is 2.65 eV along a, 2.61 along c and 2.09 along b, with a root mean square of 2.46.", "The resistivity times λ is 24.9 × 10⁻¹⁶ Ω m² along a, 27.0 along c and 38.0 along b, with a harmonic mean of 28.9.", "The mean plasma frequency is 1.92 eV for the majority spin and 1.55 eV for the minority spin, which add in squares. In these sums the two spins have 0.32 and 0.30 states per eV and atom, with root-mean-square velocities of 3.49 and 2.91 × 10⁵ m/s. With one relaxation time, the current's spin polarisation is 21%, in favour of the majority spin."]}, "run_times": {"this_property": ["r²SCAN single point with band energies, 7 runs (14 atoms, 360 k-points, spin-polarised): from 37 s (bands at 98 k-points) to 4.3 min (bands at 320 k-points) on 16 vCPUs, summing to 10 min.", "BoltzTraP2, band interpolation and Boltzmann transport, 4 runs (14 atoms): from 3 s (18 bands, 54 irreducible k-points) to 7 s (19 bands, 645 irreducible k-points) on 4 vCPUs (Intel Xeon), summing to 17 s.", "Together these used 2.8 vCPU-hours."]}}